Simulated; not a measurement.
{"title": "the first reaction of F₂ near the Ge–Ge back bond of (*Ge)₃GeF, on Ge(111), with one H on each top Ge atom", "sort": "an etchant's first reaction at a bond", "process": "chemical etching, by neutral molecules or atoms in a vacuum, with no ions, light or solvent", "equation": "the surface + F₂(g) → F (on its neighbour Ge40 and a further Ge50) + F (on the site's own Ge46), with the surface's Ge40–Ge50 parted", "notation": "A star marks an atom that is bound to the rest of the solid, a dot a dangling bond, and (g) one molecule or atom in the gas.", "surface": "Ge(111), with one H on each top Ge atom. On the reacting Ge atom, F took the place of H.", "molecules": ["F₂, fluorine"], "method": {"slab": "The slab was cut from the bulk crystal, with 3 bilayers and an H-capped back. The lowest bilayer and its H are held. For this record DFT relaxed all but the 27 held atoms of the slab's 72 (Ge₅₄H₁₇F), in a periodic cell of 12.00 by 12.00 Å at 120° (1.25 nm²) that is 25 Å high. The cell's sides and the held atoms' places were set beforehand, with our DFT code, another plane-wave PAW code.", "dft": "Plane-wave PAW DFT in VASP 6.6.1, with a cutoff of 500 eV, a 2×2 mesh of k-points shifted from Γ by 0.5 and 0.5 of a step, Gaussian smearing of 0.01 eV and a dipole correction. Each gas is one molecule in a box, at the same cutoff. The PAW datasets are VASP's F_GW_new, Ge_GW, Ge_d and H_GW, whose projectors are applied in real space on slabs. Of an element's two, the one with the d shell as valence is for its atoms in the bonds that the search named, those that leave, those bound to N, O or F before the step, and a gas's. Structures were converged on r²SCAN+rVV10's own forces, to 0.045 eV/Å unless a doubt says otherwise, by our optimiser, in which a learned potential only chooses the next point. Each energy is then a single point from a fresh start, with its total moment held at a whole number. Where a closed shell on a slab had orbitals that polarise easily, or a narrow gap, a start with opposed moments was tried too, and a triplet if that won, if the gap was narrow or, in r²SCAN+rVV10, if one atom had filled and empty levels close together. A molecule with a small gap was tried at other total moments. Other methods began from r²SCAN+rVV10's moments, and on a slab kept an open shell's total. The lowest state is given, and that search can miss a lower one. The values in HSE06-D3(BJ), rev-vdW-DF2 and RPBE are such single points on r²SCAN+rVV10's structures, and not those methods' own minima or saddles. RPBE has no dispersion term, so can put a state that dispersion binds, as it does a large adsorbed molecule, far too high. The values on a finer k-mesh are single points on the same structures. Short launches in RPBE start each run, seed its spins, and print the charges of r²SCAN+rVV10's orbitals, which they then hold still. Their energies and forces, of which VASP can warn, aren't used. HSE06's exact exchange is on VASP's coarser grid (PRECFOCK = Fast), which by an estimate puts about 1% of such cases off by 0.02 to 0.05 eV, or over 10% of a small value.", "search": "Paths were searched with the potential PET-MAD (PET-MAD-S 1.6, learned from r²SCAN without spin), with D3(BJ) added. From 7 choices of reacting atoms it relaxed 80 poses with the bonds half made, tried to climb from 16 of them to saddles, and drove the bonds from 10 other starts, and found 10 paths, repeats included. The choices were of these sorts: end on; side on. One of the lowest paths was then tried in DFT. A lower path, or another reaction altogether, may exist. Any barrier between the gas and the path's start wasn't searched for in DFT. Beside those counts, a second search from 40 new starts, with another learned potential, offered DFT no further path. Paths that begin after some other reaction were refused.", "zero_point_terms": "They are harmonic, from the vibrations of 12 atoms at and around the reacting bonds, with all the others held. DFT's are from central differences of 0.03 Å, which soften the turning of an X–H, so that a free H₂'s or HF's reads up to about 200i cm⁻¹. "}, "known_errors": ["Where 17 saddles from the same search were set against experiments, mostly for small molecules on silicon and metals, r²SCAN+rVV10's energy from the gas was off by 0.38 eV on average (70% of their mean size), and too low in 16. Against seven measured activation energies of eliminations from silanes, halodisilanes and germanes in the gas, r²SCAN+rVV10 with zero-point terms was off by 0.18 eV on average (8%), and missed our mark on the changes between like reactions (0.28 eV off, or about 100% of their mean size). On those molecules ωB97M-V (7%) and CCSD(T) (5%) met our marks. The highest step of one atom's removal didn't predict the measured activation energies of eight whole etches of Si and SiO₂, and missed our mark. Three of those, all by halogens or their atoms, had a stage for which no path to a stable product was found, and the other five were off by 0.8 eV on average (about 80%). These checks, and any counts of repeated searches, are from calculations in our DFT code, another code. The quickest 26 of 28 steps that were searched afresh in both codes had the same sort of outcome, though in one a search found only a part of the path. Their r²SCAN+rVV10 barriers and other energies differed by a mean 0.018 eV (under 2%), and by at most 0.05 eV but for two reaction energies (0.13 and 0.28 eV), whose searches probably found different products. The other 2 weren't compared.", "In a random 44 steps with a whole barrier, a harder search from another seed moved that by a mean 0.04 eV (3%), and lowered no highest saddle by over 0.05 eV, but in two it found only a barrier 0.3 or 0.5 eV (5 or 48%) higher. Of eight with a partial or stray path, it lowered one by 1.05 eV (75% of those barriers' mean). Of 11 with no barrier, it gave a saddle in one. ", "Energies are electronic ones, extrapolated to no smearing, with no zero-point, thermal or entropy terms and no spin–orbit coupling. They hold for this slab and coverage, and the slab's size wasn't varied for this case.", "Only this bond was searched, so the etchant may react more easily at another. "], "doubts": ["Some of these results are doubtful; see the notes after them."], "reacting_bonds": {"mechanism_searched": "A search for the cleavage of just this bond found no path from the whole etchant and surface. So this one asked only for one F–F bond's parting beside it, and the equation tells what followed.", "how_the_search_began": "side on", "bonds_to_break": ["F73–F74"], "pairs_that_the_search_drew_together": ["Ge46–F73", "Ge40–F74"], "bonds_free_to_break_or_stay": ["Ge46–Ge40"]}, "outcome": "No barrier was found along this path. DFT followed it downhill to the reacted state. It starts 0.08 eV below the reactants apart, with the gas's nearest atom 3.1 Å from one of the surface's.", "values": [{"quantity": "barrier from the path's start to its end", "definition": "No saddle was found, in r²SCAN+rVV10. The other methods didn't test that.", "eV": {"r²SCAN+rVV10": 0.0}}, {"quantity": "reaction energy", "definition": "The energy of the path's end less that of the reactants apart. It's negative where the step releases energy. The product is the minimum in which this path ends, and may not be the lowest.", "eV": {"r²SCAN+rVV10": -4.69, "HSE06-D3(BJ)": -4.3, "rev-vdW-DF2": -4.48, "RPBE": -3.81, "r²SCAN+rVV10 on a finer k-mesh": -4.68}, "agreement": "The slab's 3 methods with dispersion agree on the sign, and span 0.39 eV, or 8% of r²SCAN+rVV10's value. RPBE, without dispersion, has the same sign as r²SCAN+rVV10.", "zero_point_term_to_add_eV": {"r²SCAN+rVV10": 0.04}}], "states": {"about": "All of these are r²SCAN+rVV10's, unless a key names another method. An atom's number is its place in the cell, and a bonded neighbour is any atom within about 1.3 times the sum of the covalent radii, which at a saddle can be a mere contact. Energies count from the surface before the step, with any arriving gas far away. Stiff vibrations are the harmonic ones above 1300 cm⁻¹, of the atoms around the reacting bonds alone. A slab's gap and edges are those of the whole thin slab at its k-points, surface states and underside included, so they aren't the material's own. Those points omit Γ, so they can overstate even the slab's gap, and serve only to compare states. Where a molecule has no bound empty level, its LUMO is a state of its box. The dipole is the whole cell's, and is positive where its positive end is on top. Bader's charges are left out where their basins were doubtful, and on a slab with covalent bonds between like atoms, where their signs can mislead. Hirshfeld's are on another scale, and are usually several times smaller. ", "in_order": [{"state": "the surface before the step", "is": "a minimum", "lengths_Å": {"Ge46–Ge40": 2.44}, "stiff_vibrations_per_cm": [2074, 2077], "bonded_neighbours_Å": {"Ge40": "Ge49 2.44, Ge50 2.44, Ge46 2.44, Ge31 2.44", "Ge46": "F72 1.77, Ge40 2.44, Ge39 2.44, Ge37 2.44"}, "hirshfeld_charges_e": {"Ge40": 0.0, "Ge46": 0.17}, "gap_eV": {"r²SCAN+rVV10": 1.48, "HSE06-D3(BJ)": 1.81}, "band_edges_from_the_vacuum_eV": {"r²SCAN+rVV10": {"highest_filled": -4.99, "lowest_empty": -3.51}, "HSE06-D3(BJ)": {"highest_filled": -5.18, "lowest_empty": -3.36}}, "dipole_e_Å": -0.21}, {"state": "the arriving gas", "is": "a molecule of F₂", "lengths_Å": {"F73–F74": 1.4}, "bonded_neighbours_Å": {"F73": "F74 1.40", "F74": "F73 1.40"}, "hirshfeld_charges_e": {"F73": 0.0, "F74": 0.0}, "homo_lumo_gap_eV": {"r²SCAN+rVV10": 4.66, "HSE06-D3(BJ)": 7.13}}, {"state": "the path's start", "is": "no minimum, but the point from which DFT's free relaxation began, as the potential's search placed it", "energy_eV": -0.08, "lengths_Å": {"F73–F74": 1.43, "Ge46–F73": 4.65, "Ge40–F74": 4.66, "Ge46–Ge40": 2.44}}, {"state": "the path's end", "is": "a minimum", "energy_eV": -4.69, "lengths_Å": {"F73–F74": 2.77, "Ge46–F73": 1.77, "Ge40–F74": 2.02, "Ge46–Ge40": 2.62}, "stiff_vibrations_per_cm": [2089, 2103], "bonded_neighbours_Å": {"Ge40": "F74 2.02, Ge49 2.42, Ge31 2.47, Ge46 2.62", "Ge46": "F73 1.77, F72 1.83, Ge39 2.42, Ge37 2.46, Ge40 2.62", "F73": "Ge46 1.77", "F74": "Ge50 1.86, Ge40 2.02"}, "hirshfeld_charges_e": {"Ge40": 0.12, "Ge46": 0.25, "F73": -0.25, "F74": -0.15}, "gap_eV": {"r²SCAN+rVV10": 1.46, "HSE06-D3(BJ)": 1.83}, "dipole_e_Å": -0.4, "other_bonds_since_the_reactants": "Ge50–F74 formed, and Ge40–Ge50 parted"}]}, "structures": {"about": "Positions in Å of the reacting groups and the atoms that hold them, with the vacuum along +z. The minima and saddles are r²SCAN+rVV10's. The slab is periodic in its plane, so two bonded atoms may be printed a cell apart.", "the path's start": "Ge31 6.01 8.09 11.61; Ge37 1.98 8.09 14.05; Ge39 4.00 4.59 14.05; Ge40 6.03 8.09 14.06; Ge46 4.00 6.92 14.75; Ge49 8.01 6.92 14.86; Ge50 6.00 10.39 14.86; F72 3.99 6.92 16.52; F73 5.95 6.62 18.96; F74 6.02 8.02 18.72", "the path's end": "Ge31 6.02 8.14 11.66; Ge37 1.97 8.07 14.13; Ge39 3.99 4.50 14.07; Ge40 5.79 7.58 14.05; Ge46 3.64 6.62 15.20; Ge49 7.97 6.88 14.83; Ge50 5.97 10.98 15.05; F72 2.36 5.96 16.32; F73 4.63 7.01 16.61; F74 5.86 9.14 15.33"}, "notes_on_the_results": {"doubts": ["By the path's end, Ge40–Ge50 parted too. The search didn't ask for that, and the energies include it."]}, "run_times": ["r²SCAN+rVV10 relaxation in VASP, with the learned potential PET-MAD choosing the steps (72 atoms): 2,576 s on 16 vCPUs (AMD EPYC).", "r²SCAN+rVV10 single point in VASP, after a rough start in RPBE, 11 runs (72 to 74 atoms): 229 to 12,166 s each on 32 vCPUs (AMD EPYC, Intel Xeon).", "search for the step's paths with the learned potential PET-MAD and D3(BJ), 2 runs (74 atoms): 433 to 3,810 s each on 16 vCPUs (AMD EPYC).", "starts for a second search with the learned potential PET-MAD and D3(BJ), 2 runs (74 atoms): 204 to 224 s each on 8 vCPUs (AMD EPYC).", "searches for saddles and their ends with a learned potential, and not DFT, 2 runs (74 atoms): 137 to 210 s each on one shared H100.", "search for the lowest product with the learned potential PET-MAD and D3(BJ) (74 atoms): 170 s on 16 vCPUs (AMD EPYC).", "r²SCAN+rVV10 relaxation in VASP, with the learned potential PET-MAD choosing the steps, 4 runs (72 to 74 atoms): 301 to 666 s each on 32 vCPUs (AMD EPYC, Intel Xeon).", "r²SCAN+rVV10 relaxation of a molecule in VASP, with the learned potential PET-MAD choosing the steps (2 atoms): 123 s on 8 vCPUs (AMD EPYC).", "r²SCAN+rVV10 single point of a molecule in VASP, after a rough start in RPBE, 2 runs (2 atoms): 45 to 95 s each on 8 vCPUs (AMD EPYC).", "rev-vdW-DF2 single point of a molecule in VASP, after a rough start in RPBE (2 atoms): 82 s on 8 vCPUs (AMD EPYC).", "RPBE single point of a molecule in VASP, after a rough start in RPBE (2 atoms): 48 s on 8 vCPUs (AMD EPYC).", "HSE06-D3(BJ) single point of a molecule in VASP, after a rough start in RPBE (2 atoms): 30 s on 8 vCPUs (AMD EPYC).", "rev-vdW-DF2 single point in VASP, after a rough start in RPBE, 4 runs (72 to 74 atoms): 177 to 273 s each on 16 vCPUs (AMD EPYC, Intel Xeon).", "RPBE single point in VASP, after a rough start in RPBE, 4 runs (72 to 74 atoms): 156 to 204 s each on 16 vCPUs (AMD EPYC, Intel Xeon).", "HSE06-D3(BJ) single point in VASP, after a rough start in RPBE, 4 runs (72 to 74 atoms): 619 to 2,372 s each on 32 vCPUs (AMD EPYC, Intel Xeon).", "r²SCAN+rVV10 force constants by finite differences in VASP, 4 runs (72 to 74 atoms): 4,411 to 6,387 s each on 32 vCPUs (AMD EPYC, Intel Xeon).", "r²SCAN+rVV10 force constants by finite differences in VASP (2 atoms): 323 s on 8 vCPUs (AMD EPYC).", "r²SCAN+rVV10 search for saddles and their ends in VASP, with the learned potential PET-MAD choosing the steps (74 atoms): 9,852 s on 32 vCPUs (AMD EPYC).", "search for open lines to the bond with the learned potential PET-MAD and D3(BJ) (74 atoms): 427 s on 16 vCPUs (AMD EPYC).", "search for an intact product with the learned potential PET-MAD and D3(BJ) (74 atoms): 325 s on 16 vCPUs (AMD EPYC)."]}